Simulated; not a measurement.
{"formula": "VRu2Ir", "space_group": "Imm2", "property": "relaxed structure and formation energy", "method": {"name": "r²SCAN", "program": "dft", "known_error": "On magnetic metals in our tests, it missed measured formation enthalpies by 0.08 eV per atom and volumes by 2% on average. Its competing phases and elements may have used any of our builds. Put on one zero, their energies agreed within 0.13 meV per atom in nine of ten, but about one magnetic run in fifty ended in another state."}, "notes": ["A learned potential took the relaxation's first steps, and DFT finished it. No distortion of lower symmetry was looked for, except any that an order of spins or orbitals brings, so the crystal may be unstable against one.", "The values with spin–orbit coupling rest on a further run, with no atom moved and the spins started along c. All the others leave it out.", "The hull is built from a list of measured and predicted phases of these elements, in the same method. Most of those were relaxed by a learned potential and then loosely by DFT, which in a few left the potential's cell as it was.", "In our tests the cohesive energies of 22 transition metals missed by 0.4 eV per atom on average, and a compound carries its elements' errors in proportion.", "The states at the Fermi level are averaged over about 0.1 eV.", "The formation energy is relative to bcc V, hcp Ru and fcc Ir."], "caution": "Some of these results are doubtful; see the notes after them.", "structure": {"cell": {"a": 2.709, "b": 8.542, "c": 4.684}, "sites": [["V", "2a", 0, 0, 0], ["Ru", "4d", 0, 0.2509, 0.3237], ["Ir", "2b", 0, 0.5, 0.9929]], "relaxed_in": "r²SCAN", "before_relaxation": {"source": "a calculated one from the Alexandria database", "space_group": "Imm2", "cell": {"a": 2.729, "b": 8.615, "c": 4.723}, "sites": [["V", "2a", 0, 0, 0], ["Ru", "4d", 0, 0.2513, 0.325], ["Ir", "2b", 0, 0.5, 0.9933]]}}, "values": {"formation_energy_eV_per_atom": -0.279, "energy_above_hull_meV_per_atom": 36, "cohesive_energy_eV_per_atom": 6.38, "band_gap_eV": 0.0, "states_at_fermi_level_per_eV_per_atom": 0.87, "unenhanced_sommerfeld_coefficient_mJ_per_K2_per_mol_of_atoms": 2.06, "density_g_per_cm3": 13.64, "volume_Å3_per_atom": 13.55, "magnetic_order": "ferromagnetic", "kind_of_order_is_decided_in_this_method": false, "net_moment_μB_per_formula_unit": 0.24, "formation_energy_with_spin_orbit_eV_per_atom": -0.282, "band_gap_with_spin_orbit_eV": 0.0, "states_at_fermi_level_with_spin_orbit_per_eV_per_atom": 0.87, "dimensions_of_bonding": 3, "is_polar": true, "nearest_neighbours_Å": {"Ru–Ir": 2.63, "V–Ru": 2.63}, "neighbours": {"V": "6 Ru (2 at 2.63 and 4 at 2.65 Å), 4 Ir (2 at 2.68 and 2 at 2.73 Å) and 2 V at 2.71 Å [anticuboctahedron]", "Ru": "3 V (1 at 2.63 and 2 at 2.65 Å), 3 Ir (1 at 2.63 and 2 at 2.66 Å) and 6 Ru at 2.71 Å [anticuboctahedron]", "Ir": "6 Ru (2 at 2.63 and 4 at 2.66 Å), 4 V (2 at 2.68 and 2 at 2.73 Å) and 2 Ir at 2.71 Å [anticuboctahedron]"}, "lowest_mixture_of_other_formulas": [{"formula": "VRuIr2", "space_group": "Amm2", "share_of_atoms": 0.5, "formation_energy_eV_per_atom": -0.437, "structure_is_from": "OQMD"}, {"formula": "V3Ru5", "space_group": "Pbam", "share_of_atoms": 0.333, "formation_energy_eV_per_atom": -0.29, "structure_is_by_analogy": true}, {"formula": "Ru", "share_of_atoms": 0.167}], "energy_above_that_mixture_meV_per_atom": 36}, "notes_on_the_results": {"notes": ["Another structure of this formula, one from OQMD in space group P1, lies 30 meV per atom below the crystal. That structure has a formation energy of −0.309 eV per atom and 13.5 Å³ per atom, and is listed with 8 atoms in its primitive cell. On its own mesh of k-points, that structure's gap is zero in r²SCAN.", "The magnetic order is undecided, since the lowest states are too close to rank with confidence. DFT often gives a metal weak moments that the real one lacks, so this one's may not be real."]}, "run_times": {"relaxation_and_ground_state": ["The learned potential PET-OMat, first guess at the structure, which DFT may not use (4 atoms): 14 s on 4 vCPUs (AMD EPYC).", "r²SCAN single point, 6 runs (4 atoms): from 13 s (192 k-points, spin-polarised) to 43 s (960 k-points, spin-polarised, light settings) on 4 vCPUs (Intel Xeon), summing to 2.6 min.", "r²SCAN single point (8 atoms, 480 k-points, spin-polarised, light settings): 15 s on 16 vCPUs (Intel Xeon).", "r²SCAN relaxation, 4 runs (4 atoms): from 12 s (3,840 k-points, 5 steps) to 77 s (3,840 k-points, spin-polarised, 4 steps) on 16 vCPUs, summing to 2.1 min.", "r²SCAN single point, 2 runs (8 atoms, spin-polarised, light settings): 47 s (480 k-points) and 76 s (512 k-points) on 16 vCPUs (Intel Xeon).", "r²SCAN single point (8 atoms, 480 k-points, spin-polarised, light settings): 2.0 min on 4 vCPUs (Intel Xeon).", "r²SCAN single point with band energies (4 atoms, 3,840 k-points, bands at 596 k-points, spin-polarised): 61 s on 16 vCPUs (Intel Xeon).", "r²SCAN single point with density of states (4 atoms, 3,087 k-points, spin-polarised): 39 s on 16 vCPUs (Intel Xeon).", "r²SCAN+SOC single point with density of states (4 atoms, 3,087 k-points): 2.2 min on 16 vCPUs (Intel Xeon).", "Together these used 2.5 vCPU-hours."]}}